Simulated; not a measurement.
{"material": "ZrAg on AlGaN₂(10-10)", "family": "contacts to nitride semiconductors", "design": {"semiconductor": "AlGaN2", "face": "(10-10)", "contact": "ZrAg"}, "name": "ZrAg on AlGaN₂(10-10)", "semiconductor": "AlGaN2", "semiconductor_face": "(10-10)", "contact": "ZrAg", "contact_structure": "relaxed from COD 1509569", "contact_space_group": "P4/nmm", "spin": "none, so any magnetic order is left out", "terminating_element": null, "segregated_element": null, "method": "Periodic cells of alternating semiconductor and contact, each with two interfaces and its own orientation of the contact, which takes the strain. The learned potential PET-MAD chose each cell's endings and arrangement. Our DFT code then relaxed all but the semiconductor's middle in r²SCAN (PAW, 480 eV). A barrier joins r²SCAN's Fermi level to the bulk's HSE06 band edges through the electrostatic potential in that middle, with spin–orbit coupling in the valence edge. It is the named face's, and the interface energy is the mean of that face's and the opposite one's. The interface energy is against the bulk semiconductor and the strained contact, whose strain energy is the learned potential's, at the chemical potentials given, which are in the middle of any range that is left free, and against the pure element for any added atoms. That with no reservoir has each cell at the potentials that favour it least, of those that the two crystals allow with the difference between the two mixed elements held as given. A relaxation has settled once its forces are under 0.12 eV/Å and the next step promises under 0.03 eV, or once they are under 0.35 eV/Å and two steps have gained under 0.03 eV.", "check_against_measurements": {"summary": "This method failed its comparison with measurements on such contacts. Against published electron barriers of 13 contacts on GaN and AlN, it was 1.16 eV off (root mean square), though studies of n-type and p-type layers differ by more than that among themselves. Within one study, the difference between two contacts was 1.00 eV off, which is worse than the 0.42 eV of predicting none. AlGaN₂, BN, most compounds and interface energies are unchecked. That comparison came before the search was made to favour stoichiometric faces, and a rerun of most of its cases was still worse than predicting none. The calculated gaps of GaN and AlN are 3.15 and 5.61 eV, against a measured 3.43 (Liu et al., MRS Proceedings) and 6.02 (Physical Review B 82, 075208, 2010). So these values are this method's, and aren't known to be a real contact's.", "properties": {}}, "notes": ["this face is nonpolar, but the ordered crystal's two sides differ, so the barrier is one side's, and is rough, as the potential's slope in the semiconductor's middle is followed in a straight line to the face", "every interface is clean and at 0 K; the search lets the outer 3 to 4 Å of each crystal mix, which for a reactive metal can take up most or all of the contact, as that may be only 11 Å thick", "the search is short and can miss the lowest arrangement, and the barriers have no image lowering or band bending", "the k-mesh is shifted to leave out the zone's centre, so states at a band's very edge aren't sampled; a negative barrier means that the Fermi level lies in the band, and its size is rough", "VASP supplied the band edges' small steps from the k-mesh to the true extrema, and the spin–orbit shift", "the two mixed elements' chemical potentials differ as the energies of formation of AlN and GaN do, or as nearly as the contact allows", "in choosing the cells, any more or less N than a stoichiometric face has was priced at whichever end of the semiconductor's range of chemical potentials favours it least", "AlGaN₂ is an ordered crystal, which stands for the alloy with equal parts"], "caution": "Some of these results are doubtful; see the notes after them.", "electron_barrier_eV": 0.92, "hole_barrier_eV": 3.26, "hse06_band_gap_eV": 4.18, "interface_energy_J_per_m2": -1.0, "interface_energy_with_no_reservoir_J_per_m2": -0.24, "values_are": "means over the cells", "cells_without_a_result": 0, "barrier_standard_error_eV": 0.27, "barrier_standard_error_is": "from the 0.27 eV by which such a contact's cells usually scatter", "chemical_potentials_against_the_elements_eV": {"Al": -2.6, "Ga": -0.65, "N": -0.65, "Zr": -0.13, "Ag": -0.13}, "cells": [{"contact_face": "(001)", "contact_strains_percent": [3.6, -4.1], "area_angstrom2": 48.1, "formula": "Ag16Al26Ga27N59Zr21", "electron_barrier_eV": 0.92, "hole_barrier_eV": 3.26, "interface_energy_J_per_m2": -1.0, "rough_electron_barrier_at_the_opposite_face_eV": 1.34, "k_mesh": [6, 4, 1], "largest_force_eV_per_angstrom": 0.11, "relaxation_settled": true, "thickest_mixed_layer_angstrom": 2.7, "contact_atoms": 37, "contact_atoms_over_3.6_angstrom_from_the_semiconductors": 21, "structure_from_the_learned_potential": {"lattice_angstrom": [[0.0, 5.098, 0.0], [-9.436, 0.0, 0.0], [1.119, 1.744, 40.991]], "species": ["Ag", "Ag", "Ag", "Ag", "Ag", "Ag", "Ag", "Ag", "Zr", "Zr", "Zr", "N", "N", "Zr", "N", "Ga", "N", "Ga", "N", "N", "N", "Al", "N", "Al", "Al", "N", "N", "N", "Ga", "Ga", "Ga", "Al", "Al", "N", "N", "Al", "N", "N", "N", "N", "Ga", "Ga", "Ga", "Al", "N", "Al", "N", "Al", "N", "Ga", "N", "Ga", "N", "Ga", "N", "Al", "N", "Al", "N", "Al", "N", "Ga", "N", "Ga", "N", "Ga", "N", "Al", "N", "Al", "N", "Al", "N", "Ga", "N", "Ga", "N", "Ga", "N", "Al", "N", "Al", "N", "Al", "N", "Ga", "N", "Ga", "N", "Ga", "N", "Al", "N", "Al", "N", "Al", "N", "Ga", "N", "Ga", "N", "Ga", "N", "Al", "Al", "Al", "N", "N", "N", "N", "N", "N", "Ga", "Ga", "Ga", "Al", "Al", "N", "N", "Zr", "N", "N", "N", "N", "Zr", "Zr", "Zr", "Zr", "Ga", "Zr", "Zr", "Zr", "Zr", "Ag", "Ag", "Ag", "Ag", "Ag", "Ag", "Ag", "Ag", "Zr", "Zr", "Zr", "Zr", "Zr", "Zr", "Zr", "Zr"], "cartesian_positions_angstrom": [[-6.297, 3.891, -17.728], [-8.684, 0.582, -17.652], [-3.908, 0.584, -17.663], [-1.578, 3.935, -17.618], [-6.294, 1.44, -16.562], [-8.65, 3.051, -16.411], [-3.944, 3.053, -16.407], [-1.58, 1.519, -16.391], [-7.948, 0.173, -14.575], [-4.635, 0.174, -14.572], [-1.573, 4.833, -14.337], [-8.134, 3.236, -14.168], [-4.453, 3.237, -14.162], [-6.293, 2.718, -13.351], [-6.294, 0.531, -13.222], [-2.881, 2.56, -13.185], [-3.072, 0.594, -13.181], [-0.261, 2.558, -13.181], [-0.075, 0.591, -13.181], [-3.133, 3.189, -11.359], [-0.011, 3.189, -11.359], [-3.137, 5.081, -11.337], [-6.291, 3.22, -11.344], [-0.007, 5.081, -11.335], [-6.29, 5.122, -11.324], [-4.712, 0.578, -10.463], [-7.869, 0.577, -10.463], [-1.573, 0.566, -10.443], [-4.692, 2.535, -10.428], [-7.888, 2.534, -10.427], [-1.573, 2.528, -10.4], [-4.715, 5.097, -8.612], [-7.865, 5.097, -8.612], [-4.716, 3.205, -8.64], [-7.867, 3.206, -8.64], [-1.572, 5.095, -8.605], [-1.573, 3.205, -8.618], [-6.291, 0.577, -7.73], [-3.148, 0.579, -7.722], [-9.434, 0.578, -7.722], [-6.291, 2.542, -7.715], [-9.435, 2.541, -7.702], [-3.146, 2.542, -7.702], [-6.29, 0.008, -5.894], [-6.291, 3.211, -5.915], [-3.145, 0.008, -5.891], [-3.147, 3.213, -5.906], [-9.435, 0.008, -5.891], [-9.436, 3.212, -5.907], [-7.864, 2.55, -4.994], [-7.864, 0.584, -4.994], [-4.718, 2.55, -4.994], [-4.718, 0.584, -4.994], [-1.573, 2.55, -4.994], [-1.573, 0.584, -4.994], [-4.718, 0.012, -3.178], [-4.718, 3.217, -3.178], [-1.573, 0.012, -3.178], [-1.573, 3.217, -3.178], [-7.864, 0.012, -3.178], [-7.864, 3.217, -3.178], [-6.291, 2.55, -2.27], [-6.291, 0.584, -2.27], [-3.145, 2.55, -2.27], [-3.145, 0.584, -2.27], [-9.436, 2.55, -2.27], [-9.436, 0.584, -2.27], [-3.145, 0.012, -0.454], [-3.145, 3.217, -0.454], [-9.436, 0.012, -0.454], [-9.436, 3.217, -0.454], [-6.291, 0.012, -0.454], [-6.291, 3.217, -0.454], [-4.718, 2.55, 0.454], [-4.718, 0.584, 0.454], [-1.573, 2.55, 0.454], [-1.573, 0.584, 0.454], [-7.864, 2.55, 0.454], [-7.864, 0.584, 0.454], [-1.573, 0.012, 2.27], [-1.573, 3.217, 2.27], [-7.864, 0.012, 2.27], [-7.864, 3.217, 2.27], [-4.718, 0.012, 2.27], [-4.718, 3.217, 2.27], [-3.145, 2.55, 3.178], [-3.145, 0.584, 3.178], [-9.436, 2.55, 3.178], [-9.436, 0.584, 3.178], [-6.291, 2.55, 3.178], [-6.291, 0.584, 3.178], [-9.436, 0.012, 4.994], [-9.436, 3.217, 4.994], [-6.291, 0.012, 4.994], [-6.291, 3.217, 4.994], [-3.145, 0.012, 4.994], [-3.145, 3.217, 4.994], [-1.57, 2.554, 5.899], [-1.572, 0.587, 5.917], [-7.864, 2.554, 5.886], [-7.869, 0.592, 5.89], [-4.719, 2.556, 5.894], [-4.715, 0.591, 5.91], [-7.878, 5.105, 7.654], [-4.704, 5.116, 7.693], [-1.574, 5.103, 7.698], [-7.867, 3.221, 7.743], [-1.562, 3.211, 7.757], [-4.722, 3.224, 7.759], [-6.313, 0.616, 8.545], [-9.417, 0.582, 8.61], [-3.141, 0.595, 8.629], [-3.142, 2.556, 8.64], [-6.304, 2.578, 8.637], [-9.418, 2.547, 8.67], [-0.046, 5.077, 10.36], [-3.109, 5.139, 10.43], [-3.149, 3.253, 10.495], [-9.368, 3.195, 10.519], [-6.439, 0.099, 10.579], [-6.37, 3.052, 10.614], [-1.551, 0.54, 11.321], [-4.628, 0.579, 11.369], [-8.172, 0.486, 11.668], [-1.516, 2.683, 11.707], [-4.691, 2.653, 11.774], [-7.879, 2.712, 12.278], [-0.366, 0.249, 13.126], [-5.088, 0.17, 13.408], [-0.437, 2.749, 14.767], [-5.224, 2.744, 14.841], [-7.464, 0.136, 14.901], [-2.842, -0.062, 14.989], [-2.825, 2.453, 16.512], [-0.44, 0.316, 16.476], [-7.544, 2.603, 16.544], [-5.174, 0.296, 16.582], [-0.478, 2.868, 17.954], [-7.547, 0.039, 17.985], [-5.166, 2.845, 17.975], [-2.798, -0.058, 17.98], [-2.808, 2.6, 19.639], [-0.464, 0.218, 19.617], [-7.548, 2.638, 19.615], [-5.168, 0.208, 19.636], [-0.452, 2.789, 21.54], [-7.551, 0.043, 21.584], [-5.184, 2.781, 21.52], [-2.802, 0.021, 21.597]]}, "structure_relaxed_in_r2scan": {"lattice_angstrom": [[0.0, 5.098, 0.0], [-9.436, 0.0, 0.0], [1.199, 1.742, 40.843]], "species": ["Ag", "Ag", "Ag", "Ag", "Ag", "Ag", "Ag", "Ag", "Zr", "Zr", "Zr", "N", "N", "Zr", "N", "Ga", "N", "Ga", "N", "N", "N", "Al", "N", "Al", "Al", "N", "N", "N", "Ga", "Ga", "Ga", "Al", "Al", "N", "N", "Al", "N", "N", "N", "N", "Ga", "Ga", "Ga", "Al", "N", "Al", "N", "Al", "N", "Ga", "N", "Ga", "N", "Ga", "N", "Al", "N", "Al", "N", "Al", "N", "Ga", "N", "Ga", "N", "Ga", "N", "Al", "N", "Al", "N", "Al", "N", "Ga", "N", "Ga", "N", "Ga", "N", "Al", "N", "Al", "N", "Al", "N", "Ga", "N", "Ga", "N", "Ga", "N", "Al", "N", "Al", "N", "Al", "N", "Ga", "N", "Ga", "N", "Ga", "N", "Al", "Al", "Al", "N", "N", "N", "N", "N", "N", "Ga", "Ga", "Ga", "Al", "Al", "N", "N", "Zr", "N", "N", "N", "N", "Zr", "Zr", "Zr", "Zr", "Ga", "Zr", "Zr", "Zr", "Zr", "Ag", "Ag", "Ag", "Ag", "Ag", "Ag", "Ag", "Ag", "Zr", "Zr", "Zr", "Zr", "Zr", "Zr", "Zr", "Zr"], "cartesian_positions_angstrom": [[-6.27, 4.026, -17.616], [-8.647, 0.712, -17.687], [-3.895, 0.718, -17.682], [-1.551, 3.897, -17.728], [-6.273, 1.574, -16.54], [-8.678, 3.193, -16.409], [-3.861, 3.2, -16.4], [-1.551, 1.487, -16.331], [-7.958, 0.364, -14.56], [-4.627, 0.356, -14.546], [-1.564, 4.69, -14.297], [-8.243, 3.388, -14.169], [-4.351, 3.38, -14.165], [-6.297, 2.896, -13.524], [-6.292, 0.594, -13.204], [-2.895, 2.554, -13.13], [-3.053, 0.61, -13.143], [-0.252, 2.553, -13.127], [-0.086, 0.613, -13.139], [-3.134, 3.207, -11.302], [-0.012, 3.208, -11.3], [-3.139, 5.097, -11.338], [-6.292, 3.227, -11.395], [-0.004, 5.097, -11.336], [-6.291, 5.136, -11.364], [-4.721, 0.589, -10.451], [-7.859, 0.59, -10.449], [-1.572, 0.582, -10.416], [-4.728, 2.549, -10.462], [-7.854, 2.549, -10.46], [-1.573, 2.542, -10.382], [-4.721, 5.106, -8.632], [-7.86, 5.106, -8.631], [-4.723, 3.211, -8.634], [-7.859, 3.211, -8.633], [-1.573, 5.104, -8.608], [-1.573, 3.213, -8.583], [-6.291, 0.585, -7.72], [-3.152, 0.584, -7.714], [-9.43, 0.584, -7.713], [-6.291, 2.548, -7.722], [-9.425, 2.546, -7.711], [-3.157, 2.546, -7.712], [-6.291, 0.009, -5.905], [-6.291, 3.211, -5.902], [-3.148, 0.008, -5.901], [-3.148, 3.212, -5.896], [-9.434, 0.008, -5.901], [-9.433, 3.212, -5.896], [-7.864, 2.55, -4.994], [-7.864, 0.584, -4.994], [-4.718, 2.55, -4.994], [-4.718, 0.584, -4.994], [-1.573, 2.55, -4.994], [-1.573, 0.584, -4.994], [-4.718, 0.012, -3.178], [-4.718, 3.217, -3.178], [-1.573, 0.012, -3.178], [-1.573, 3.217, -3.178], [-7.864, 0.012, -3.178], [-7.864, 3.217, -3.178], [-6.291, 2.55, -2.27], [-6.291, 0.584, -2.27], [-3.145, 2.55, -2.27], [-3.145, 0.584, -2.27], [-9.436, 2.55, -2.27], [-9.436, 0.584, -2.27], [-3.145, 0.012, -0.454], [-3.145, 3.217, -0.454], [-9.436, 0.012, -0.454], [-9.436, 3.217, -0.454], [-6.291, 0.012, -0.454], [-6.291, 3.217, -0.454], [-4.718, 2.55, 0.454], [-4.718, 0.584, 0.454], [-1.573, 2.55, 0.454], [-1.573, 0.584, 0.454], [-7.864, 2.55, 0.454], [-7.864, 0.584, 0.454], [-1.573, 0.012, 2.27], [-1.573, 3.217, 2.27], [-7.864, 0.012, 2.27], [-7.864, 3.217, 2.27], [-4.718, 0.012, 2.27], [-4.718, 3.217, 2.27], [-3.145, 2.55, 3.178], [-3.145, 0.584, 3.178], [-9.436, 2.55, 3.178], [-9.436, 0.584, 3.178], [-6.291, 2.55, 3.178], [-6.291, 0.584, 3.178], [-9.436, 0.012, 4.994], [-9.436, 3.217, 4.994], [-6.291, 0.012, 4.994], [-6.291, 3.217, 4.994], [-3.145, 0.012, 4.994], [-3.145, 3.217, 4.994], [-1.572, 2.553, 5.91], [-1.569, 0.589, 5.9], [-7.865, 2.551, 5.899], [-7.869, 0.591, 5.878], [-4.72, 2.555, 5.909], [-4.716, 0.593, 5.893], [-7.872, 5.107, 7.672], [-4.716, 5.125, 7.706], [-1.567, 5.106, 7.706], [-7.876, 3.219, 7.717], [-1.566, 3.212, 7.734], [-4.726, 3.229, 7.735], [-6.316, 0.621, 8.54], [-9.412, 0.575, 8.616], [-3.136, 0.606, 8.591], [-3.148, 2.561, 8.644], [-6.31, 2.588, 8.642], [-9.427, 2.537, 8.666], [-0.053, 5.063, 10.398], [-3.092, 5.154, 10.403], [-3.186, 3.272, 10.448], [-9.414, 3.177, 10.466], [-6.443, 0.169, 10.645], [-6.398, 3.125, 10.531], [-1.562, 0.561, 11.303], [-4.582, 0.668, 11.287], [-8.179, 0.397, 11.758], [-1.549, 2.734, 11.713], [-4.745, 2.721, 11.729], [-7.955, 2.82, 12.202], [-0.387, 0.3, 13.144], [-4.876, 0.306, 13.322], [-0.39, 2.819, 14.738], [-5.064, 2.855, 14.766], [-7.362, 0.213, 14.588], [-2.703, 0.178, 14.9], [-2.728, 2.672, 16.444], [-0.268, 0.304, 16.355], [-7.438, 2.686, 16.353], [-5.098, 0.35, 16.454], [-0.352, 2.867, 17.877], [-7.441, 0.118, 17.895], [-5.091, 2.896, 17.878], [-2.672, 0.126, 17.906], [-2.699, 2.715, 19.519], [-0.352, 0.27, 19.549], [-7.453, 2.713, 19.494], [-5.064, 0.273, 19.494], [-0.35, 2.854, 21.428], [-7.398, 0.12, 21.438], [-5.078, 2.826, 21.377], [-2.739, 0.119, 21.454]]}}], "notes_on_the_results": {"notes": ["in cell 1 one or more of the contact's atoms have at least four N neighbours, as in their nitride, which the mixed layer's thickness can miss; the barrier is that of this reacted interface", "in cell 1 the two interfaces together hold much more N than the semiconductor's formula gives, as the search could add and remove atoms; a real contact with less N to draw on could have another barrier", "in its cell the two crystals have mixed, so the interface isn't abrupt: the barrier there is that of the mixed layer found, and not of the contact's own crystal and face, and the interface energy includes the heat of that reaction, as far as this thin cell and short search let it go", "the search could add or remove atoms at the chemical potentials given, as if from a reservoir, and the interface energy includes what that gained; had the two crystals been their only source, with pure elements left over or the alloy's proportions shifted, the same cells would give −0.24 J/m², or less if those elements reacted in turn"]}, "run_times": ["structure search with the learned potential PET-MAD, 2 runs (149 to 201 atoms): 803 to 875 s each on 16 vCPUs (AMD EPYC).", "r²SCAN relaxation in our DFT code (149 atoms): 547 s on 16 vCPUs (Intel Xeon).", "r²SCAN single point in our DFT code (149 atoms): 1,729 s on 16 vCPUs (Intel Xeon)."]}